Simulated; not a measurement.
{"material": "amorphous SiO₂/largely crystalline HfO₂ with an oxide layer of 50% Ca and 50% Sc", "family": "dipole layers between amorphous silica and largely crystalline hafnia", "design": {"dopant": "Sc", "codopant": "Ca", "share": 50}, "added_cations_1e14_per_cm2": {"Ca": 3.63, "Sc": 3.63}, "method": "Learned potentials made this structure. NEP89 quenched the two films, and PET-MAD relaxed them, and then, with every mass set to 25 u, melted the middle of the stack at 5000 K, held it at 3200 K for 4.5 ps, cooled it to 1400 K in 9 ps and then to 100 K, and relaxed it. r²SCAN at 500 eV (PAW, Γ point, dipole correction) then relaxed it for up to 12 steps, towards 0.12 eV/Å. Atoms tagged 0 stayed where the potentials put them, and those tagged 2 moved as one body. The undoped stacks' and crystalline oxides' values were calculated beforehand in the DFT code, with the same PAW files. A threshold shift is the vacuum step of a blank, which is the same stack with a layer of HfO₂, less this stack's.", "check_against_measurements": "This method missed its check: for six elements, differences between mean shifts were 0.32 V off, where 0.25 was allowed and predicting no change gives 0.44. That supports a large change's direction, and not its size. The other quantities are unchecked. No measured shift was compared for Ca. Measured with Sc alone, in other stacks: −0.05 V for a whole film of its oxide, with fixed charge taken out (Adachi et al., ECS Transactions 11(4), 157, 2007).", "limits": "There is no silicon channel, gate metal or fixed charge, and the layer was put at the interface by hand. The potentials have no explicit long-range electrostatics. PET-MAD's energies favour large dipoles more than r²SCAN's do, so it probably exaggerates differences between layers. The slab's free faces can set its gap. The melt's height is fixed by an assumed volume for each oxide, which the added thickness mostly repeats.", "note": "This is one small glass. Its step scatters from glass to glass by 0.6 to 1.2 V, depending on the layer, so only the mean of many is a prediction. A state's shares are as the DFT code divides it among the atoms, and another division would give other shares.", "zero_of_the_shifts": "The blank only adds HfO₂ to HfO₂, which should shift nothing, yet its vacuum step lies 0.26 ± 0.05 V from that of the stack with no layer, for an unknown cause. So the zero of these shifts is unsure by about that much, and those from the blank were mostly more negative than the measured ones.", "threshold_shift_of_all_cells_V": {"mean": -0.496, "standard_error": 0.076, "cells": 128, "mean_from_the_stack_with_no_layer": -0.231}, "r2SCAN": {"vacuum_step_hafnia_less_silica_eV": -2.147, "slab_gap_eV": 3.571, "highest_filled_state_shares": {"O": 0.96, "Si": 0.04, "Hf": 0.0, "Ca": 0.0, "Sc": 0.0}, "lowest_empty_state_shares": {"O": 0.4, "Si": 0.0, "Hf": 0.6, "Ca": 0.0, "Sc": 0.0}, "threshold_shift_V": 0.598, "largest_force_left_eV_per_angstrom": 0.097, "dopants": {"Ca": {"effective_coordination_number": 5.46, "oxygen_bond_angstrom": 2.379, "share_of_its_oxygens_on_Si": 0.67, "share_of_its_oxygens_on_Hf": 0.44}, "Sc": {"effective_coordination_number": 4.62, "oxygen_bond_angstrom": 2.077, "share_of_its_oxygens_on_Si": 0.62, "share_of_its_oxygens_on_Hf": 0.44}}, "Si_O_Si_bridges": 40, "oxygens_on_one_Si": 17, "O_O_bonds": 0}, "structure_from_the_learned_potentials": {"cell_angstrom": [10.5, 10.5, 29.0], "elements": "O O Si O O O O O O O Si O O O Si Si O O Si Si O O Si Si O O Si O Si Si O Si Si Si Si Si O Si Si O Si O Si O O O O O Si O O O O O O Si O O O O O O O Si O O Si O O O O O Hf O O Hf O O O O O Hf Hf Hf O Hf O O O O Hf O O O Hf O O Hf Hf O O O O O O O Hf O O O Hf Hf Hf O O O O O O O O Hf O O O Hf Hf Hf O Hf O Hf O O Hf O O O O Hf Hf Hf O O O Ca O Ca Sc O Ca Sc O O O Sc Sc O O O O Ca", "tags": "010111010010110100001001011111000111000000000101000011110111110111111000211212212211112222212211112211211212211121122121221121121222211211221221111111111111111111", "positions_angstrom": [[8.918, 8.432, 8.517], [3.287, 10.461, 12.425], [9.775, 1.052, 7.283], [7.655, 9.98, 10.379], [9.656, 8.586, 11.167], [5.418, 0.745, 11.101], [4.837, 8.443, 8.115], [9.114, 9.812, 15.215], [6.283, 1.078, 8.731], [0.777, 1.049, 6.696], [6.241, 4.966, 16.345], [5.702, 6.305, 5.687], [10.098, 2.734, 14.003], [5.107, 6.523, 10.114], [7.134, 6.383, 6.559], [8.367, 8.357, 15.206], [3.78, 4.45, 5.432], [2.109, 9.531, 5.571], [1.842, 8.138, 6.412], [5.511, 2.351, 8.085], [7.438, 4.924, 17.502], [2.535, 3.349, 7.385], [4.111, 5.93, 6.082], [8.435, 3.61, 10.665], [6.579, 3.515, 7.862], [3.476, 4.946, 15.061], [0.363, 1.595, 10.086], [3.891, 4.509, 12.346], [3.535, 5.191, 16.612], [8.478, 8.547, 10.083], [4.159, 5.885, 7.706], [8.142, 3.76, 7.584], [2.794, 3.078, 8.955], [1.939, 0.892, 12.461], [2.521, 3.955, 11.744], [10.262, 4.099, 13.144], [8.94, 2.442, 6.984], [2.239, 0.499, 6.269], [9.228, 8.556, 6.926], [8.087, 7.658, 6.157], [5.133, 6.892, 8.55], [8.111, 5.044, 6.559], [3.501, 2.99, 6.121], [4.367, 2.756, 9.154], [4.866, 2.257, 6.611], [9.026, 4.401, 12.037], [2.849, 6.98, 5.764], [6.968, 4.634, 10.823], [3.508, 9.333, 8.444], [3.264, 0.193, 7.55], [6.653, 6.576, 8.101], [2.259, 8.384, 7.981], [7.612, 7.236, 10.631], [5.121, 7.892, 19.964], [1.156, 4.556, 12.396], [4.391, 10.024, 11.321], [0.204, 7.961, 6.469], [2.47, 4.183, 10.112], [7.643, 2.121, 10.827], [6.077, 6.386, 12.634], [5.184, 8.774, 11.871], [2.456, 2.372, 12.154], [8.663, 4.085, 9.095], [6.785, 0.881, 10.26], [3.515, 9.713, 9.988], [0.708, 0.577, 11.399], [6.416, 6.129, 11.029], [1.799, 1.862, 9.384], [10.044, 2.788, 10.72], [9.102, 10.183, 6.674], [2.8, 1.732, 5.338], [9.939, 0.973, 8.903], [10.348, 8.083, 23.235], [1.664, 10.472, 19.916], [8.579, 0.011, 20.006], [6.847, 2.835, 23.237], [1.475, 2.796, 19.861], [1.6, 4.128, 23.609], [3.347, 1.36, 21.848], [3.551, 2.095, 18.645], [10.346, 9.334, 21.651], [3.347, 2.834, 23.235], [5.105, 0.948, 18.069], [10.395, 9.154, 19.501], [8.619, 2.817, 19.739], [7.043, 0.408, 15.487], [8.598, 1.689, 23.662], [3.347, 6.611, 21.85], [6.848, 6.61, 21.849], [8.596, 9.378, 23.609], [8.598, 5.498, 22.137], [10.266, 0.076, 18.078], [10.348, 6.612, 21.846], [1.596, 1.687, 23.66], [1.487, 1.318, 18.396], [5.133, 0.96, 15.998], [2.44, 4.536, 17.665], [10.3, 3.924, 19.48], [3.348, 8.084, 23.236], [5.097, 1.688, 23.661], [1.839, 7.948, 19.541], [6.766, 7.596, 18.017], [10.347, 1.361, 21.849], [6.599, 4.055, 15.074], [4.348, 8.866, 14.909], [5.098, 6.938, 23.661], [6.83, 8.986, 19.524], [6.846, 9.333, 21.653], [10.346, 4.085, 21.655], [6.98, 10.399, 17.899], [8.632, 6.719, 18.096], [8.539, 1.317, 18.366], [6.849, 8.083, 23.236], [4.172, 9.538, 17.777], [10.455, 7.786, 17.968], [5.093, 4.128, 23.61], [8.594, 4.13, 23.611], [10.263, 5.273, 17.938], [6.848, 1.361, 21.849], [2.142, 0.732, 16.611], [8.6, 6.937, 23.662], [5.097, 0.247, 22.136], [8.651, 8.026, 19.691], [10.373, 2.539, 17.88], [3.347, 4.084, 21.651], [3.209, 3.874, 19.537], [6.914, 4.07, 19.502], [1.596, 0.248, 22.134], [5.05, 4.752, 19.954], [5.097, 5.498, 22.137], [5.096, 9.378, 23.61], [8.596, 0.249, 22.136], [6.847, 4.083, 21.653], [5.127, 0.036, 19.974], [3.585, 8.968, 19.649], [1.595, 9.378, 23.607], [1.61, 5.318, 19.953], [8.532, 5.338, 19.911], [3.347, 9.332, 21.652], [10.347, 2.834, 23.237], [1.466, 6.462, 18.241], [1.596, 5.498, 22.137], [1.596, 6.938, 23.661], [9.934, 5.318, 14.161], [5.759, 6.356, 15.635], [9.317, 6.662, 12.382], [8.338, 1.725, 16.319], [8.964, 10.235, 12.57], [5.115, 8.028, 16.623], [1.574, 0.525, 13.992], [9.02, 4.039, 15.721], [5.066, 5.004, 13.775], [3.263, 6.772, 17.118], [6.825, 8.852, 15.657], [6.894, 0.043, 13.601], [3.353, 0.066, 15.13], [6.019, 8.45, 13.552], [4.922, 4.532, 17.23], [8.136, 8.049, 13.628], [8.776, 7.11, 16.102], [6.489, 2.366, 18.538], [0.046, 1.052, 15.53]]}, "structure_after_r2SCAN": {"cell_angstrom": [10.5, 10.5, 29.0], "elements": "O O Si O O O O O O O Si O O O Si Si O O Si Si O O Si Si O O Si O Si Si O Si Si Si Si Si O Si Si O Si O Si O O O O O Si O O O O O O Si O O O O O O O Si O O Si O O O O O Hf O O Hf O O O O O Hf Hf Hf O Hf O O O O Hf O O O Hf O O Hf Hf O O O O O O O Hf O O O Hf Hf Hf O O O O O O O O Hf O O O Hf Hf Hf O Hf O Hf O O Hf O O O O Hf Hf Hf O O O Ca O Ca Sc O Ca Sc O O O Sc Sc O O O O Ca", "tags": "010111010010110100001001011111000111000000000101000011110111110111111000211212212211112222212211112211211212211121122121221121121222211211221221111111111111111111", "positions_angstrom": [[8.918, 8.432, 8.517], [3.277, 10.575, 12.394], [9.775, 1.052, 7.283], [7.636, 10.046, 10.373], [9.674, 8.713, 11.112], [5.382, 0.841, 11.086], [4.837, 8.443, 8.115], [9.132, 10.119, 15.075], [6.283, 1.078, 8.731], [0.777, 1.049, 6.696], [6.244, 5.371, 16.227], [5.702, 6.305, 5.687], [10.164, 2.967, 13.972], [5.112, 6.563, 10.12], [7.134, 6.383, 6.559], [8.386, 8.67, 15.086], [3.78, 4.45, 5.432], [2.109, 9.531, 5.571], [1.842, 8.138, 6.412], [5.511, 2.351, 8.085], [7.435, 5.371, 17.383], [2.535, 3.349, 7.385], [4.111, 5.93, 6.082], [8.437, 3.669, 10.67], [6.579, 3.515, 7.862], [3.468, 5.288, 14.919], [0.351, 1.625, 10.076], [3.938, 4.566, 12.25], [3.521, 5.61, 16.452], [8.478, 8.63, 10.06], [4.159, 5.885, 7.706], [8.142, 3.76, 7.584], [2.794, 3.078, 8.955], [1.931, 0.993, 12.442], [2.54, 4.045, 11.684], [10.319, 4.297, 13.08], [8.94, 2.442, 6.984], [2.239, 0.499, 6.269], [9.228, 8.556, 6.926], [8.087, 7.658, 6.157], [5.133, 6.892, 8.55], [8.111, 5.044, 6.559], [3.501, 2.99, 6.121], [4.367, 2.756, 9.154], [4.866, 2.257, 6.611], [9.084, 4.532, 11.973], [2.849, 6.98, 5.764], [6.983, 4.705, 10.838], [3.508, 9.333, 8.444], [3.264, 0.193, 7.55], [6.653, 6.576, 8.101], [2.259, 8.384, 7.981], [7.625, 7.317, 10.608], [5.117, 8.392, 19.792], [1.214, 4.718, 12.331], [4.367, 10.108, 11.291], [0.204, 7.961, 6.469], [2.464, 4.227, 10.057], [7.624, 2.184, 10.845], [6.118, 6.519, 12.602], [5.17, 8.868, 11.844], [2.426, 2.477, 12.128], [8.663, 4.085, 9.095], [6.765, 0.946, 10.27], [3.491, 9.749, 9.979], [0.702, 0.634, 11.404], [6.444, 6.207, 11.007], [1.796, 1.877, 9.398], [10.023, 2.801, 10.734], [9.102, 10.183, 6.674], [2.8, 1.732, 5.338], [9.939, 0.973, 8.903], [10.367, 8.612, 23.057], [1.68, 10.989, 19.753], [8.597, 0.52, 19.835], [6.866, 3.364, 23.059], [1.509, 3.324, 19.706], [1.619, 4.657, 23.431], [3.366, 1.888, 21.67], [3.59, 2.598, 18.515], [10.365, 9.863, 21.473], [3.367, 3.362, 23.057], [5.108, 1.431, 17.866], [10.422, 9.657, 19.32], [8.634, 3.316, 19.573], [7.074, 0.734, 15.322], [8.617, 2.218, 23.484], [3.366, 7.139, 21.672], [6.868, 7.138, 21.671], [8.615, 9.907, 23.431], [8.617, 6.026, 21.958], [10.294, 0.573, 17.906], [10.368, 7.141, 21.668], [1.616, 2.216, 23.482], [1.512, 1.848, 18.247], [5.166, 1.357, 15.807], [2.414, 4.993, 17.504], [10.324, 4.417, 19.316], [3.367, 8.613, 23.058], [5.116, 2.216, 23.483], [1.852, 8.467, 19.337], [6.793, 8.051, 17.9], [10.366, 1.89, 21.671], [6.591, 4.38, 15.022], [4.398, 9.195, 14.828], [5.117, 7.466, 23.483], [6.847, 9.477, 19.362], [6.866, 9.862, 21.475], [10.366, 4.614, 21.477], [6.98, 10.854, 17.743], [8.648, 7.183, 17.989], [8.531, 1.802, 18.203], [6.868, 8.611, 23.058], [4.189, 10.0, 17.589], [10.449, 8.282, 17.807], [5.112, 4.657, 23.432], [8.613, 4.658, 23.433], [10.286, 5.761, 17.791], [6.867, 1.889, 21.671], [2.228, 1.211, 16.526], [8.619, 7.466, 23.484], [5.116, 0.776, 21.958], [8.677, 8.538, 19.548], [10.37, 3.042, 17.716], [3.366, 4.613, 21.473], [3.251, 4.393, 19.355], [6.928, 4.54, 19.336], [1.615, 0.777, 21.956], [5.079, 5.268, 19.8], [5.116, 6.027, 21.959], [5.116, 9.907, 23.432], [8.615, 0.778, 21.958], [6.866, 4.612, 21.475], [5.133, 0.538, 19.788], [3.599, 9.484, 19.476], [1.615, 9.907, 23.429], [1.642, 5.85, 19.776], [8.543, 5.836, 19.753], [3.367, 9.861, 21.474], [10.367, 3.362, 23.059], [1.469, 6.962, 18.053], [1.616, 6.027, 21.959], [1.615, 7.466, 23.483], [9.999, 5.551, 14.062], [5.773, 6.745, 15.493], [9.327, 6.835, 12.317], [8.356, 2.081, 16.158], [8.989, 10.418, 12.454], [5.136, 8.405, 16.54], [1.586, 0.662, 13.981], [9.091, 4.367, 15.673], [5.064, 5.163, 13.665], [3.272, 7.202, 16.93], [6.86, 9.185, 15.55], [6.918, 0.299, 13.47], [3.395, 0.375, 15.076], [6.026, 8.607, 13.511], [4.903, 4.985, 17.119], [8.146, 8.297, 13.528], [8.806, 7.43, 15.979], [6.502, 2.834, 18.367], [0.07, 1.326, 15.462]]}, "run_times": ["melt and quench of 2 cells with the learned potential PET-MAD, 64 runs (162 atoms): 2,606 to 8,072 s each on 4 vCPUs (AMD EPYC, Intel Xeon).", "r²SCAN relaxation, 128 runs (162 atoms): 84 to 991 s each on 16 vCPUs (AMD EPYC, Intel Xeon).", "HSE06 single point, 4 runs (162 atoms): 425 to 813 s each on 16 vCPUs (AMD EPYC, Intel Xeon)."]}